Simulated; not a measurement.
{"formula": "Y5Pt2Ag", "space_group": "I4/mcm", "property": "relaxed structure and formation energy", "method": {"name": "r²SCAN", "program": "dft", "known_error": "On alloys and other crystals with few anions or none in our tests, it missed measured formation enthalpies by 0.05 eV per atom and volumes by 1.5% on average. Its competing phases and elements may have used any of our builds. Put on one zero, their energies agreed within 0.13 meV per atom in nine of ten, but about one magnetic run in fifty ended in another state."}, "notes": ["A learned potential took the relaxation's first steps, and DFT finished it. No distortion of lower symmetry was looked for, except any that an order of spins or orbitals brings, so the crystal may be unstable against one.", "The values with spin–orbit coupling rest on a further run, with no atom moved and the spins started along c. All the others leave it out.", "The hull is built from a list of measured and predicted phases of these elements, in the same method. Most of those were relaxed by a learned potential and then loosely by DFT, which in a few left the potential's cell as it was.", "In our tests the cohesive energies of 22 transition metals missed by 0.4 eV per atom on average, and a compound carries its elements' errors in proportion.", "The states at the Fermi level are averaged over about 0.1 eV.", "A label such as Y1 counts that element's sites, in the structure's order.", "The formation energy is relative to hcp Y (ferromagnetic in r²SCAN, unlike the real metal; the moments lower that metal by about 40 meV per Y atom), fcc Pt and fcc Ag.", "Our list of phases has no other structure of this formula, so none was compared."], "caution": "Some of these results are doubtful; see the notes after them.", "values": {"formation_energy_eV_per_atom": -0.803, "energy_above_hull_meV_per_atom": 26, "cohesive_energy_eV_per_atom": 5.16, "band_gap_eV": 0.0, "states_at_fermi_level_per_eV_per_atom": 0.87, "unenhanced_sommerfeld_coefficient_mJ_per_K2_per_mol_of_atoms": 2.05, "density_g_per_cm3": 7.72, "volume_Å3_per_atom": 25.34, "magnetic_order": "ferromagnetic", "kind_of_order_is_decided_in_this_method": true, "net_moment_μB_per_formula_unit": 0.68, "formation_energy_with_spin_orbit_eV_per_atom": -0.801, "band_gap_with_spin_orbit_eV": 0.0, "states_at_fermi_level_with_spin_orbit_per_eV_per_atom": 0.87, "dimensions_of_bonding": 3, "is_polar": false, "nearest_neighbours_Å": {"Y–Pt": 2.9, "Y–Ag": 3.29}, "neighbours": {"Y1": "4 Pt at 3.04 Å, 2 Ag at 3.30 Å and 8 Y at 3.47 Å", "Y2": "3 Pt (1 at 2.90 and 2 at 2.97 Å), 2 Ag at 3.29 Å and 5 Y at 3.47 to 3.66 Å", "Pt": "8 Y (2 at 2.90, 4 at 2.97 and 2 at 3.04 Å) and 1 Pt at 3.05 Å", "Ag": "10 Y (8 at 3.29 and 2 at 3.30 Å)"}, "lowest_mixture_of_other_formulas": [{"formula": "Y2Pt", "space_group": "Pnma", "share_of_atoms": 0.75, "formation_energy_eV_per_atom": -0.998, "structure_is_from": "the Materials Project"}, {"formula": "YAg", "space_group": "Pm-3m", "share_of_atoms": 0.25, "formation_energy_eV_per_atom": -0.323, "structure_is_from": "the Materials Project"}], "energy_above_that_mixture_meV_per_atom": 26}, "structure": {"cell": {"a": 7.837, "c": 13.206}, "sites": [["Y", "4c", 0, 0, 0], ["Y", "16l", 0.1599, 0.6599, 0.1386], ["Pt", "8h", 0.3624, 0.8624, 0], ["Ag", "4a", 0, 0, 0.25]], "relaxed_in": "r²SCAN", "before_relaxation": {"source": "a calculated one from the Alexandria database", "space_group": "I4/mcm", "cell": {"a": 7.852, "c": 13.283}, "sites": [["Y", "4c", 0, 0, 0], ["Y", "16l", 0.1603, 0.6603, 0.1389], ["Pt", "8h", 0.3636, 0.8636, 0], ["Ag", "4a", 0, 0, 0.25]]}}, "notes_on_the_results": {"notes": ["DFT often gives a metal weak moments that the real one lacks, so this one's may not be real."]}, "run_times": {"relaxation_and_ground_state": ["The learned potential PET-MAD, first guess at the structure, which DFT may not use (16 atoms): 13 s on 4 vCPUs (AMD EPYC).", "r²SCAN single point, 7 runs (16 atoms): from 21 s (75 k-points, light settings) to 75 s (75 k-points, spin-polarised, light settings) on 4 vCPUs (Intel Xeon), summing to 5.8 min.", "r²SCAN single point, 4 runs (16 atoms, spin-polarised): from 32 s (75 k-points, light settings) to 1.7 min (245 k-points) on 16 vCPUs, summing to 4.2 min.", "r²SCAN relaxation, 2 runs (16 atoms): 12 s (245 k-points, 5 steps) and 20 s (5×5×5 k-mesh, spin-polarised, 4 steps) on 16 vCPUs (AMD EPYC).", "r²SCAN single point with band energies (16 atoms, 245 k-points, bands at 70 k-points, spin-polarised): 38 s on 16 vCPUs (AMD EPYC).", "r²SCAN single point with density of states (16 atoms, 75 k-points, 600-point k-mesh for the density of states, spin-polarised): 45 s on 16 vCPUs (Intel Xeon).", "r²SCAN+SOC single point with density of states (16 atoms, 75 k-points, 600-point k-mesh for the density of states): 1.7 min on 16 vCPUs (AMD EPYC).", "Together these used 2.5 vCPU-hours."]}}